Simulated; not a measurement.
{"formula": "CaLaNS", "space_group": "R3m", "property": "Seebeck coefficient against doping and temperature", "of": {"carriers": "holes"}, "method": {"name": "Boltzmann equation at a constant relaxation time, on HSE06's bands with spin–orbit coupling, as our own script fitted them to its levels and r²SCAN's", "program": "The DFT code and BoltzTraP2 26.3.1", "known_error": "In our only tests with gaps over 1 eV in r²SCAN, on three oxides and TiCoSb, whose gaps reach 2.2 eV, it fell short of all 14 measured coefficients, typically by a third."}, "notes": ["BoltzTraP2 interpolated the bands from 308 k-points that symmetry leaves distinct, and misses further points near the edges by about 1 meV.", "Each mass is that of one parabolic band with as many holes and the same conductivity or Seebeck coefficient.", "The values without an axis are for grains of all orientations side by side.", "While one sign of carrier conducts, the coefficient depends on how the relaxation time changes with energy, and not on its length. The second set of values has scattering in proportion to the density of states, which in doped crystals missed measurements by more, nearly always falling short, and sometimes had the wrong sign.", "Doping only moves the Fermi level in the static crystal's bands, which is crude at 10²¹ per cm³. Phonon drag and polarons are left out, and whether the crystal can be so doped or so heated isn't calculated.", "The remaining notes are on the crystal's structure and ground state.", "The gap in r²SCAN is typically 20 to 30% too narrow, by our tests."], "caution": "Some of these results are doubtful; see the notes after them.", "structure": {"cell": {"a": 3.855, "c": 19.351}, "sites": [["Ca", "3a", 0, 0, 0], ["La", "3a", 0, 0, 0.4754], ["N", "3a", 0, 0, 0.7494], ["S", "3a", 0, 0, 0.2471]], "relaxed_in": "r²SCAN", "starting_structure": "a calculated one from the Alexandria database"}, "values": {"net_doping_per_cm3": [1e+18, 1e+19, 1e+20, 1e+21], "seebeck_coefficient_microvolt_per_K": {"300 K": [738, 540, 344, 162], "600 K": [827, 628, 430, 237], "900 K": [870, 672, 474, 278]}, "seebeck_coefficient_with_scattering_by_density_of_states_microvolt_per_K": {"300 K": [676, 478, 281, 101], "600 K": [767, 569, 371, 181], "900 K": [823, 625, 427, 233]}, "seebeck_coefficient_by_axis_microvolt_per_K": {"a": {"300 K": [742, 544, 347, 163], "600 K": [826, 628, 430, 236], "900 K": [869, 671, 472, 276]}, "c": {"300 K": [731, 533, 337, 158], "600 K": [828, 630, 432, 240], "900 K": [874, 676, 478, 282]}}, "conductivity_over_relaxation_time_1e18_per_ohm_m_s": {"300 K": [0.013, 0.13, 1.3, 12], "600 K": [0.0096, 0.096, 0.95, 9.1], "900 K": [0.0076, 0.076, 0.76, 7.3]}, "conductivity_over_relaxation_time_by_axis_1e18_per_ohm_m_s": {"a": {"300 K": [0.013, 0.13, 1.3, 12], "600 K": [0.01, 0.1, 1.0, 9.5], "900 K": [0.0079, 0.079, 0.79, 7.6]}, "c": {"300 K": [0.012, 0.12, 1.2, 10], "600 K": [0.0087, 0.087, 0.87, 8.2], "900 K": [0.007, 0.07, 0.7, 6.7]}}, "fermi_level_below_the_valence_band_top_eV": {"300 K": [-0.16, -0.1, -0.04, 0.04], "600 K": [-0.38, -0.26, -0.14, -0.01], "900 K": [-0.62, -0.45, -0.27, -0.08]}, "conductivity_mass_in_electron_masses": {"300 K": [2.2, 2.2, 2.2, 2.4], "600 K": [2.9, 2.9, 3.0, 3.1], "900 K": [3.7, 3.7, 3.7, 3.9]}, "seebeck_mass_in_electron_masses": {"300 K": [6.7, 6.7, 6.7, 6.8], "600 K": [6.6, 6.6, 6.6, 6.6], "900 K": [6.2, 6.2, 6.2, 6.1]}, "highest_power_factor_over_relaxation_time_1e10_W_per_m_K2_s": {"300 K": 31, "600 K": 51, "900 K": 56}, "doping_at_that_power_factor_per_cm3": {"300 K": 1e+21, "600 K": 1e+21, "900 K": 1e+21}, "seebeck_coefficient_at_that_power_factor_microvolt_per_K": {"300 K": 162, "600 K": 237, "900 K": 278}, "gap_of_these_bands_eV": 2.85}, "ground_state": {"method": "r²SCAN", "program": "dft", "energy_above_hull_meV_per_atom": 65, "magnetic_order": "none"}, "notes_on_the_results": {"notes": ["The bands are r²SCAN's, corrected by a fit to HSE06's own levels at 58 k-points. Near the edges the fit misses a point that is left out of it by about 4 meV, on average.", "The bands have a gap of 2.85 eV, against a gap of 2.21 eV in r²SCAN with spin–orbit coupling. HSE06 places f bands only roughly, so these results would be unreliable if the narrow f bands of La lay near a band edge, which this calculation doesn't tell.", "Within 0.3 eV of their top, the valence bands have maxima at a point near k = (0.26, 0.21, 1.44) (6 valleys, in one spin–orbit branch), at Γ (one valley, 0.01 eV lower), at Γ (one valley, 0.07 eV lower), at the zone-boundary point k = (0.5, 0, 0.5) (3 valleys, in one spin–orbit branch, 0.09 eV lower) and further off at other points. Here k is in the reciprocal axes of the conventional cell. Valleys with a barrier of under 15 meV between them count as one. Where the coupling parts the spins, a valley that is named for a point may lie beside it.", "The highest power factor is sought among the dopings of 10¹⁷ to 10²¹ per cm³ that give the coefficient the carriers' own sign, and leave the Fermi level within 0.5 eV of the gap. At 300, 600 and 900 K it is still rising at one of those limits."]}, "run_times": {"this_property": ["r²SCAN+SOC single point with band energies, 5 runs (4 atoms, 108 k-points): from 8 s (bands at 7 k-points) to 60 s (bands at 80 k-points) on 4 vCPUs (Intel Xeon), summing to 1.9 min.", "r²SCAN+SOC single point with band energies (4 atoms, 108 k-points, bands at 218 k-points): 17 s on 16 vCPUs (Intel Xeon).", "Gaussian-process model of a hybrid's correction to the bands, 3 runs: 2 to 3 s each on 4 vCPUs (Intel Xeon), summing to 7 s.", "HSE06+SOC single point with band energies, 2 runs (4 atoms, 64 k-points, light settings): 25 s (bands at 28 k-points) and 70 s (bands at 20 k-points) on 16 vCPUs.", "BoltzTraP2, band interpolation and Boltzmann transport (4 atoms, 10 bands, 308 irreducible k-points): 9 s on 4 vCPUs (Intel Xeon).", "BoltzTraP2, band interpolation and search for valleys (4 atoms, 10 bands, 308 irreducible k-points): 5 s on 4 vCPUs (Intel Xeon).", "Together these used 39 vCPU-minutes."]}}